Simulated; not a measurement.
{"formula": "ScPtP", "space_group": "P-6m2", "property": "electric field gradients and quadrupole couplings", "method": {"name": "r²SCAN", "program": "dft", "known_error": "In our tests on 74 crystals, 83 quadrupole couplings of various elements lay typically 10% from the measured ones, and within 25% four times in five, though small ones can be far off."}, "notes": ["The gradients are for atoms at rest. Vzz is the tensor's principal value of largest size. A coupling is the size of eQVzz/h, for the isotope's tabulated quadrupole moment Q (Stone, IAEA, INDC(NDS)-0833, 2021).", "Spin–orbit coupling is left out, which can move the gradients at and beside Pt. In our tests it moved some heavy elements' by next to nothing, and Bi's in Bi₂Se₃ by over half."], "caution": "Some of these results are doubtful; see the notes after them.", "values": {"sites": {"Sc": {"Vzz_1e21_V_per_m2": 0.57, "asymmetry": 0.0, "Vzz_axis": "along c", "isotope": "45Sc", "quadrupole_coupling_size_MHz": 3.04, "highest_NQR_line_MHz": 0.652}, "Pt": {"Vzz_1e21_V_per_m2": null}, "P": {"Vzz_1e21_V_per_m2": -3.01, "asymmetry": 0.0}}}, "structure": {"cell": {"a": 4.019, "c": 3.637}, "sites": [["Sc", "1a", 0, 0, 0], ["Pt", "1d", "1/3", "2/3", 0.5], ["P", "1f", "2/3", "1/3", 0.5]], "relaxed_in": "r²SCAN", "starting_structure": "a calculated one from the Alexandria database"}, "ground_state": {"method": "r²SCAN", "program": "dft", "energy_above_hull_meV_per_atom": 18, "magnetic_order": "none"}, "notes_on_the_results": {"notes": ["In 10²¹ V/m², Vzz comes out as +28.4 (asymmetry 0.00) at Pt. That isn't given as a value, since it's what is left of large parts that cancel, on which our codes have disagreed.", "At P, a coarser mesh of k-points may change the gradient by up to a quarter, or by 0.04 × 10²¹ V/m² where it is small.", "The remaining notes are on the crystal's structure and ground state.", "The crystal lies 18 meV per atom above another structure of this formula, one from the Materials Project in space group Pnma."]}, "run_times": {"this_property": ["r²SCAN single point with electric field gradients (3 atoms, 24,304 k-points): 21 s on 16 vCPUs (Intel Xeon).", "r²SCAN single point with electric field gradients (3 atoms, 8,800 k-points): 38 s on 4 vCPUs (Intel Xeon).", "Together these used 8.1 vCPU-minutes."]}}